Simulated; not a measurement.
{"formula": "Na2ThSnTe4", "space_group": "P2/m", "property": "refractive index and optical absorption", "method": {"name": "r²SCAN+rVV10 by independent particles, moved to HSE06's gap, without excitons, local fields, phonons or spin–orbit coupling", "program": "dft", "known_error": "In our tests on 54 crystals with direct gaps over 1.2 eV, it missed the refractive index measured below the gap by 3% on average, while Abbe numbers were about a quarter too high, and absorption near the edge was often only half the measured."}, "notes": ["If p, d or f levels of Te form a band edge, spin–orbit coupling mixes them, which can brighten a weak or forbidden transition, though not one that parity forbids, and can shrink the spread between polarisations.", "The onsets share the error of HSE06's gap. In our tests on 150 semiconductors to which it gave 1 to 4 eV, HSE06 missed the measured gap by 0.3 eV on average, and was up to about 1 eV too narrow in ionic ones.", "Coordinates of k are in the reciprocal axes of the conventional cell.", "The remaining notes are on the crystal's structure and ground state.", "Without spin–orbit coupling, a narrow gap in r²SCAN+rVV10 of a compound of Sb, Te, Hg or Tl can be too wide as well as too narrow."], "caution": "Some of these results are doubtful; see the notes after them.", "structure": {"cell": {"a": 7.737, "b": 4.533, "c": 7.918, "beta": 109.13}, "sites": [["Na", "1a", 0, 0, 0], ["Na", "1f", 0, 0.5, 0.5], ["Th", "1e", 0.5, 0.5, 0], ["Sn", "1g", 0.5, 0, 0.5], ["Te", "2m", 0.2604, 0, 0.7558], ["Te", "2n", 0.2614, 0.5, 0.2478]], "relaxed_in": "r²SCAN+rVV10", "starting_structure": "a calculated one from the Alexandria database"}, "values": {"refractive_index_at_long_wavelengths": 3.01, "electronic_permittivity": 9.07, "refractive_index_at_589_nm": 3.81, "refractive_index_at_589_nm_by_polarisation": {"nearly perpendicular to the bc plane": 3.13, "along b": 3.94, "at 4° from c": 4.28}, "birefringence_at_long_wavelengths": 0.42, "birefringence_at_589_nm": 1.143, "abbe_number": null, "onset_of_direct_absorption_at_1_per_μm_eV": 1.95, "onset_above_band_gap_eV": 0.82, "onset_of_direct_absorption_at_10_per_μm_eV": 2.28, "direct_absorption_at_589_nm_per_μm": 0.57, "efficiency_of_an_ideal_solar_cell_0.5_μm_thick_by_direct_absorption_percent": 12.9}, "ground_state": {"method": "r²SCAN+rVV10", "program": "dft", "energy_above_hull_meV_per_atom": 18, "magnetic_order": "none"}, "notes_on_the_results": {"notes": ["Every transition is moved up by 0.21 eV, which makes the least direct gap 1.32 eV, as in HSE06. The band gap in HSE06 is 1.14 eV, and without phonons nothing is absorbed between the two.", "The transition across r²SCAN+rVV10's least direct gap, at the zone-boundary point k = (0.5, 0, −0.5), is weak: its Kane energy 2|p|²/m is 0.01 eV, as a mean over polarisations. The first transition at that point whose mean Kane energy is 1 eV or more lies 1.26 eV higher.", "Direct absorption that is under 1 per μm, but can still matter in a thick piece, begins at the least direct gap of 1.32 eV.", "Some polarisation reaches 1 per μm at 1.88 eV, and at 2.21 eV all of them do, a spread of 0.33 eV. The first polarisation lies along b and the last at 5° from a, 90° apart. In between, the strongest absorption falls back to 0.96 per μm, at 2.18 eV.", "Up to 8 eV, the mean ε₂, smoothed by 0.1 eV, has a peak of 14 at 3.4 eV.", "Light of 589 nm lies above the direct gap, so the index there is the real part of a complex one, which we haven't tested and which can change fast with the wavelength. The mean index rises by 0.4306 from 656 to 486 nm, for an Abbe number of 6.6, which doesn't count, since the crystal absorbs at or near those wavelengths.", "Sunlight (AM1.5G) offers 43.1 mA/cm² above the band gap of 1.14 eV, of which a film 500 nm thick on a mirror, with no reflection at its front, absorbs 17.2 by direct transitions. With only the radiative loss of a perfect absorber with that gap, a film's efficiency would be 12.9%."]}, "run_times": {"this_property": ["HSE06 single point with band energies (8 atoms, 54 k-points, bands at 6 k-points): 10 s on 16 vCPUs (AMD EPYC).", "r²SCAN+rVV10 single point with independent-particle optics (8 atoms, 120 k-points, 60-point k-mesh for the optics, 112 bands, k·p interpolation between the k-points): 61 s on 4 vCPUs (AMD EPYC).", "r²SCAN+rVV10 single point with independent-particle optics (8 atoms, 120 k-points, 1 k-point for the optics, 26 empty bands): 47 s on 4 vCPUs (Intel Xeon).", "Together these used 9.9 vCPU-minutes."]}}